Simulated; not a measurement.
{"formula": "HfZr3O", "space_group": "Pm-3m", "property": "surface energy and work function", "of": {"face": "(1 1 0)", "termination": "half a plane of Zr, with HfZrO at 1.60 Å beneath it as cut"}, "method": {"name": "r²SCAN on a slab", "program": "dft", "known_error": "In our r²SCAN tests, work functions were 0.2 eV too low on average and up to 0.7 (37 faces of 16 crystals), and five elements' mean surface energies within 21% of measurement; compounds' are untested."}, "notes": ["The surface stress is rough: in our test on one face of a metal, it went from 0.8 to 1.9 N/m with the mesh and the thickness.", "The cut leaves half of one plane on each side, and a face that ends in a whole plane can have very different values.", "The cut breaks 20.6 Hf–Zr (3.21 Å), 20.6 Zr–Zr (3.21 Å) and 6.9 Zr–O (2.27 Å) bonds per nm², for the two new faces together.", "The slab is bare and stoichiometric. A learned potential (PET-OMat) chose its cut and starting positions, from which r²SCAN relaxed it. A reconstruction may have been missed, and no other thickness was tried.", "The values leave out spin–orbit coupling."], "values": {"surface_energy_J_per_m2": 2.07, "work_function_eV": 3.45, "tensile_surface_stress_averaged_over_directions_N_per_m": 1.5, "outer_atoms_move_out_from_slab_middle_A": {"Zr": -0.19}}, "structure": {"cell": {"a": 4.534}, "sites": [["Hf", "1a", 0, 0, 0], ["Zr", "3c", 0, 0.5, 0.5], ["O", "1b", 0.5, 0.5, 0.5]], "relaxed_in": "r²SCAN", "starting_structure": "a calculated one from the Alexandria database", "slab": {"atoms": 50, "thickness_A": 16.0, "surface_cell": {"a": 6.41, "b": 9.07, "gamma": 90.0}}}, "ground_state": {"method": "r²SCAN", "program": "dft", "energy_above_hull_meV_per_atom": 38, "magnetic_order": "none"}, "notes_on_the_results": {"notes": ["Another cut of this face gives 2.08 J/m², as the mean of its two sides."]}, "run_times": {"this_property": ["The learned potential PET-OMat, first guess at the structure, which DFT may not use (5 atoms): 7 s on 4 vCPUs (AMD EPYC).", "The learned potential PET-OMat, screening and relaxations of candidate slabs, 3 runs (at most 112 atoms): from 35 s (1 face) to 1.7 min (7 faces) on 16 vCPUs (AMD EPYC), summing to 3.0 min.", "r²SCAN relaxation in a fixed cell, 2 runs (cell with vacuum): 74 s (15 atoms, 64 k-points, 5 steps) and 76 s (30 atoms, 36 k-points, 6 steps) on 4 vCPUs (Intel Xeon).", "r²SCAN relaxation in a fixed cell (60 atoms, 24 k-points, cell with vacuum, 5 steps): 2.1 min on 16 vCPUs (AMD EPYC).", "r²SCAN single point, 4 runs: from 13 s (5 atoms, 2,160 k-points) to 98 s (10 atoms, 1,125 k-points) on 4 vCPUs, summing to 3.5 min.", "r²SCAN single point, 2 runs (cell with vacuum): 87 s (30 atoms, 81 k-points) and 2.1 min (60 atoms, 45 k-points) on 16 vCPUs (AMD EPYC).", "r²SCAN relaxation in a fixed cell, 2 runs (cell with vacuum): 55 s (25 atoms, 48 k-points, 5 steps) and 67 s (50 atoms, 24 k-points, 6 steps) on 16 vCPUs (AMD EPYC).", "r²SCAN single point, 3 runs: from 23 s (10 atoms, 1,134 k-points) to 78 s (50 atoms, 54 k-points, cell with vacuum) on 16 vCPUs (AMD EPYC), summing to 2.6 min.", "r²SCAN single point (5 atoms, 2,268 k-points): 40 s on 4 vCPUs (AMD EPYC).", "Together these used 4.0 vCPU-hours.", "These runs were for 5 cuts of its faces together."]}}